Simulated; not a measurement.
{"formula": "NiCuGa6", "space_group": "Cmmm", "property": "relaxed structure and formation energy", "method": {"name": "r²SCAN", "program": "dft", "known_error": "On alloys and other crystals with few anions or none in our tests, it missed measured formation enthalpies by 0.05 eV per atom and volumes by 1.5% on average. Its competing phases and elements may have used any of our builds. Put on one zero, their energies agreed within 0.13 meV per atom in nine of ten, but about one magnetic run in fifty ended in another state."}, "notes": ["A learned potential took the relaxation's first steps, and DFT finished it. No distortion of lower symmetry was looked for, except any that an order of spins or orbitals brings, so the crystal may be unstable against one.", "The hull is built from a list of measured and predicted phases of these elements, in the same method. Most of those were relaxed by a learned potential and then loosely by DFT, which in a few left the potential's cell as it was.", "In our tests the cohesive energies of 22 transition metals missed by 0.4 eV per atom on average, and a compound carries its elements' errors in proportion.", "The states at the Fermi level are averaged over about 0.1 eV.", "A label such as Ga1 counts that element's sites, in the structure's order.", "The formation energy is relative to ferromagnetic fcc Ni, fcc Cu and α-Ga.", "Our list of phases has no other structure of this formula, so none was compared."], "structure": {"cell": {"a": 4.06, "b": 11.619, "c": 5.453}, "sites": [["Ni", "2a", 0, 0, 0], ["Cu", "2d", 0, 0, 0.5], ["Ga", "4l", 0, 0.5, 0.2422], ["Ga", "8n", 0, 0.1828, 0.246]], "relaxed_in": "r²SCAN", "before_relaxation": {"source": "a calculated one from the Alexandria database", "space_group": "C2/m", "cell": {"a": 4.253, "b": 11.689, "c": 5.378, "beta": 92.24}, "sites": [["Ni", "2a", 0, 0, 0], ["Cu", "2c", 0, 0, 0.5], ["Ga", "4i", 0.4931, 0, 0.756], ["Ga", "8j", 0.067, 0.1866, 0.2484]]}}, "values": {"formation_energy_eV_per_atom": -0.121, "energy_above_hull_meV_per_atom": 57, "cohesive_energy_eV_per_atom": 3.32, "band_gap_eV": 0.0, "states_at_fermi_level_per_eV_per_atom": 0.29, "unenhanced_sommerfeld_coefficient_mJ_per_K2_per_mol_of_atoms": 0.69, "density_g_per_cm3": 6.98, "volume_Å3_per_atom": 16.08, "magnetic_order": "none", "dimensions_of_bonding": 3, "is_polar": false, "nearest_neighbours_Å": {"Ni–Ga": 2.42, "Cu–Ga": 2.47}, "neighbours": {"Ni": "8 Ga (4 at 2.42 and 4 at 2.51 Å) and 2 Cu at 2.73 Å", "Cu": "8 Ga (4 at 2.47 and 4 at 2.54 Å) and 2 Ni at 2.73 Å", "Ga1": "2 Ni at 2.42 Å, 2 Cu at 2.47 Å and 6 Ga (1 at 2.64, 1 at 2.81 and 4 at 2.94 Å)", "Ga2": "1 Ni at 2.51 Å, 1 Cu at 2.54 Å and 6 Ga at 2.56 to 2.94 Å"}, "lowest_mixture_of_other_formulas": [{"formula": "Ni3Ga7", "space_group": "R-3m", "share_of_atoms": 0.417, "formation_energy_eV_per_atom": -0.337, "structure_is_from": "our own calculations"}, {"formula": "CuGa2", "space_group": "Fm-3m", "share_of_atoms": 0.375, "formation_energy_eV_per_atom": -0.099, "structure_is_by_analogy": true}, {"formula": "Ga", "share_of_atoms": 0.208}], "energy_above_that_mixture_meV_per_atom": 57}, "notes_on_the_results": {"notes": ["The crystal's relaxation began in space group C2/m with 8 atoms in the primitive cell, and ended within 0.03 Å of the higher symmetry of space group Cmmm.", "The CuGa₂ in the mixture lies 21 meV per atom below a measured form, which is in space group P4/mmm (COD 1524302).", "No lower state came from starting with parallel or opposed spins."]}, "run_times": {"relaxation_and_ground_state": ["The learned potential PET-OMat, first guess at the structure, which DFT may not use (8 atoms): 10 s on 4 vCPUs (AMD EPYC).", "r²SCAN single point, 8 runs (8 atoms): from 8 s (270 k-points, light settings) to 23 s (756 k-points) on 4 vCPUs (AMD EPYC), summing to 1.9 min.", "r²SCAN single point, 4 runs (16 atoms, spin-polarised, light settings): from 12 s (135 k-points) to 19 s (210 k-points) on 16 vCPUs (AMD EPYC), summing to 64 s.", "r²SCAN relaxation, 3 runs (8 atoms): from 12 s (320 k-points, 5 steps) to 14 s (320 k-points, 7 steps) on 16 vCPUs (AMD EPYC), summing to 39 s.", "r²SCAN single point with band energies (8 atoms, 360 k-points, bands at 301 k-points): 13 s on 16 vCPUs (AMD EPYC).", "Together these used 39 vCPU-minutes."]}}